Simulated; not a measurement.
{"formula": "Ca5Zn2", "space_group": "C2/c", "property": "electric field gradients and quadrupole couplings", "method": {"name": "r²SCAN", "program": "dft", "known_error": "These runs use the DFT code's usual PAW data, as the ground state did."}, "notes": ["The gradients are for atoms at rest. Vzz is the tensor's principal value of largest size. A coupling is the size of eQVzz/h, for the isotope's tabulated quadrupole moment Q (Stone, IAEA, INDC(NDS)-0833, 2021). A site's number counts its element's sites in the structure's order.", "The gradients are those of the magnetic state, whose order, uneven filling of the orbitals or slight distortion can give a site a gradient or an asymmetry that the structure's symmetry forbids. Where it makes a site's atoms differ, the largest is given. An NQR line leaves out the hyperfine field of that order, which would split it."], "caution": "Some of these results are doubtful; see the notes after them.", "structure": {"cell": {"a": 17.317, "b": 6.936, "c": 7.834, "beta": 97.58}, "sites": [["Ca", "4e", 0, 0.0803, 0.25], ["Ca", "8f", 0.0908, 0.3894, 0.9232], ["Ca", "8f", 0.2188, 0.0845, 0.3115], ["Zn", "8f", 0.1103, 0.2037, 0.5786]], "relaxed_in": "r²SCAN", "starting_structure": "a calculated one from the Alexandria database"}, "values": {"sites": {"Ca1": {"Vzz_1e21_V_per_m2": -0.65, "asymmetry": 0.73, "isotope": "43Ca", "quadrupole_coupling_size_MHz": 0.646, "highest_NQR_line_MHz": 0.13}, "Ca2": {"Vzz_1e21_V_per_m2": -1.58, "asymmetry": 0.75, "isotope": "43Ca", "quadrupole_coupling_size_MHz": 1.56, "highest_NQR_line_MHz": 0.314}, "Ca3": {"Vzz_1e21_V_per_m2": 2.09, "asymmetry": 0.84, "isotope": "43Ca", "quadrupole_coupling_size_MHz": 2.06, "highest_NQR_line_MHz": 0.409}, "Zn": {"Vzz_1e21_V_per_m2": -2.04, "asymmetry": 0.78, "Vzz_axis": "at 85° to its shortest bond (to Ca)", "isotope": "67Zn", "quadrupole_coupling_size_MHz": 6.03, "highest_NQR_line_MHz": 1.65}}}, "ground_state": {"method": "r²SCAN", "program": "dft", "energy_above_hull_meV_per_atom": 10, "magnetic_order": "ferromagnetic", "kind_of_order_is_decided_in_this_method": false}, "notes_on_the_results": {"notes": ["At Ca1, Ca2 and Ca3, a coarser mesh of k-points may change the gradient by up to a quarter, or by 0.04 × 10²¹ V/m² where it is small.", "Where the asymmetry is near 1, Vzz's sign and axis say little.", "The remaining notes are on the crystal's structure and ground state.", "The magnetic order is undecided, since a rougher run with opposed spins, which are slight within the atomic spheres, ended near or below parallel spins and wasn't followed up. DFT often gives a metal weak moments that the real one lacks, so this one's may not be real."]}, "run_times": {"this_property": ["r²SCAN single point with electric field gradients (14 atoms, 420 k-points, spin-polarised): 2.7 min on 16 vCPUs (Intel Xeon).", "r²SCAN single point with electric field gradients on a coarser k-mesh as a check (14 atoms, 192 k-points, spin-polarised): 3.5 min on 16 vCPUs (Intel Xeon).", "Together these used 99 vCPU-minutes."]}}